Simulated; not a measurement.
{"formula": "Li2HgO2", "space_group": "I4/mmm", "property": "spin–orbit splittings at the band edges", "method": {"name": "r²SCAN with spin–orbit coupling", "program": "dft", "known_error": "In our tests on 11 semiconductors with no atom heavier than tellurium, r²SCAN's split-off energies were typically 5% under the measured ones (in Carrier and Wei, arXiv:cond-mat/0403409), while its gaps are usually too narrow, and its spin splittings have had only one test against measurement (Sakano et al., arXiv:1205.3005)."}, "notes": ["The bands, and so the gap, were made self-consistent with spin–orbit coupling, with no atom moved.", "The crystal has an inversion, which with time reversal keeps every level twofold, so no band's spins are split.", "Coordinates of k are in the reciprocal axes of the conventional cell.", "The remaining notes are on the crystal's structure and ground state.", "The gap in r²SCAN is typically 20 to 30% too narrow, by our tests."], "values": {"r²SCAN_gap_without_the_coupling_eV": 1.38, "r²SCAN_gap_with_the_coupling_eV": 1.34, "valence_top_at": "near k = (0.33, 0, 1)", "conduction_bottom_at": "near k = (0.53, 0, 0)", "valence_spin_splitting_meV": 0, "valence_spin_splitting_coefficient_α_eV_Å": 0, "conduction_spin_splitting_meV": 0, "conduction_spin_splitting_coefficient_α_eV_Å": 0}, "structure": {"cell": {"a": 3.033, "c": 12.555}, "sites": [["Li", "4e", 0, 0, 0.3116], ["Hg", "2a", 0, 0, 0], ["O", "4e", 0, 0, 0.1579]], "relaxed_in": "r²SCAN", "starting_structure": "a calculated one from the Materials Project"}, "ground_state": {"method": "r²SCAN", "program": "dft", "energy_above_hull_meV_per_atom": 121, "magnetic_order": "none"}, "notes_on_the_results": {"notes": ["Without the coupling, neither edge is a threefold level that lies clear of the other bands, so no split-off energy is given.", "The remaining notes are on the crystal's structure and ground state.", "The crystal lies 121 meV per atom above another structure of this formula, one from our own calculations in space group I4/mmm too but with its atoms arranged differently."]}, "run_times": {"this_property": ["r²SCAN+SOC single point with band energies (5 atoms, 144 k-points, with a search for the band edges over many further k-points): 7 s on 4 vCPUs (Intel Xeon)."]}}